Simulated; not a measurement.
{"material": "Ti(0001) on YF₃(111) (β-YF₃ structure)", "family": "metal films on oxides and halides", "design": {"metal": "Ti(0001)", "substrate": "YF3(111)"}, "interface": "Ti(0001) on YF₃(111) (β-YF₃ structure)", "metal_structure": "hcp", "model": "A clean film on a clean face, at 0 K. It is strained to a common cell with at least six of its atoms to a layer, and never to a smaller one or a multiple of that, even where the two lattices match, so it usually meets the face at many different sites. The work of adhesion is the work to part them, or twice the metal's surface energy if that is less. The contact angle follows from it by the Young–Dupré equation.", "method": "r²SCAN+rVV10 with PAW at 450 eV, in the DFT code. The learned potential PET-MAD searched for the face's reconstruction and the film's placing, and DFT relaxed the lowest that it found, with the ceramic's lower half held and the film's outer layers rigid. There is no dipole correction. Each material's crystal and surface energy, and an insulator's band edges, were calculated once beforehand, and aren't among this design's timed runs.", "check_against_measurements": {"summary": "The work of adhesion was compared with published wetting, mostly read at second hand (Harding 1970, Ogino 1973, Li 1992, Gladkikh 2015, and others). Nearly all is of liquid drops, whose works were divided by 0.78, the median ratio of the liquids' measured tensions to the calculated surface energies. On 46 pairs, changes were 0.73 J/m² off, against 0.84 for predicting none, but changes of substrate alone were no better than predicting none, and Fe, Co and Ni on silica came out about 1 J/m² too low. So the least change is supported only for a change of metal. A single contact angle, fitted to all pairs, does better, at 0.60. Pairs that reacted in the laboratory were left out, though some are allowed here, such as Ti on MgO. The angle was not scored, and the height and the barrier are unchecked. Three pairs that were found later, on Y₂O₃ and BaTiO₃, were missed by 0.4 to 0.6 J/m², and leave those figures nearly as they are. Only 16 of the listed crystals were compared, so the rest are unchecked, as are films of Sb, Bi and compounds.", "properties": {"work of adhesion": {"bar": "missed, with an error in a change of 0.73 J/m² where at most 0.45 was allowed, and 73% of signs right where 80% were needed", "least_change_taken_as_resolved": "0.8 J/m²"}}, "failed": {"a work of adhesion's change between two substrates": "an error in a change of 0.68 J/m², against a bar of 0.45 and 0.60 for predicting no change"}}, "known_limit": "The work to part is the strained film's, while the metal's surface energy is the unstrained one. The contact angle, the cap on the work of adhesion and any interface energy therefore mix the two, and may be biased where the strain changes the film's area by over 5%, as it does in this cell. The size of that bias wasn't calculated.", "work_of_adhesion_J_per_m2": 1.28, "work_to_part_J_per_m2": 1.28, "work_to_part_before_sides_relax_J_per_m2": 2.12, "work_to_part_by_PET_MAD_J_per_m2": 1.32, "given_back_as_sides_relax_J_per_m2": {"film": 0.16, "ceramic": 0.69}, "contact_angle_degrees": 118, "metal_surface_energy_J_per_m2": 2.4, "ceramic_surface_energy_mean_of_both_faces_J_per_m2": 0.97, "first_layer_above_highest_ceramic_atom_angstrom": 1.55, "first_layer_to_nearest_ceramic_atom": {"Ti–F": {"least_angstrom": 2.0, "mean_angstrom": 2.44, "film_atoms": 15, "film_atoms_near_the_least": 9, "near_means_within_angstrom": 0.35}, "Ti–Y": {"least_angstrom": 3.03, "mean_angstrom": 3.52, "film_atoms": 15, "film_atoms_near_the_least": 4, "near_means_within_angstrom": 0.35}}, "in_the_top_angstrom_of_a_cell_of_the_bare_face": "4 F", "area_angstrom2": 119.0, "film_principal_strains": [0.0566, 0.0117], "angle_as_laid_between_film_shortest_in_plane_bond_and_face_shortest_repeat_degrees": 30.8, "k_mesh": [3, 2, 1], "electron_barrier_with_HSE06_edges_eV": 2.99, "ceramic_HSE06_gap_on_its_mesh_eV": 10.32, "barrier_range_over_the_middle_atoms_eV": 0.79, "barrier_definition": "The bulk's HSE06 conduction edge, lined up on the electrostatic potential at the slab's middle atoms, less the slab's r²SCAN+rVV10 Fermi level. The range is the span of those atoms' line-ups. That span is between single sites of a thin, relaxed slab, and isn't the mean's error. In 173 test designs the innermost atoms alone moved the mean by at most about 0.25 eV.", "bulk_HSE06_and_r2SCAN_edges_seconds_on_16_CPUs": 31, "crystals": ["YF₃ is indexed in Pnma, with a = 6.364 Å, b = 6.838 Å, c = 4.347 Å, as DFT relaxed it. It started from the Crystallography Open Database's entry 4124705, which PET-MAD relaxed first."], "structure_relaxed_by_PET_MAD": {"cell_angstrom": [[2.452, 7.723, 0.0], [-12.963, 7.723, 0.0], [0.0, 0.0, 28.934]], "elements": ["F", "F", "F", "F", "F", "F", "F", "F", "Y", "Y", "F", "F", "F", "F", "Y", "Y", "Y", "Y", "F", "F", "F", "F", "Y", "Y", "F", "F", "F", "F", "F", "F", "F", "F", "F", "F", "F", "F", "F", "F", "F", "F", "Y", "Y", "F", "F", "F", "F", "Y", "Y", "Y", "Y", "F", "F", "F", "F", "Y", "Y", "F", "F", "F", "F", "F", "F", "F", "F", "F", "F", "F", "F", "F", "F", "F", "F", "Y", "Y", "F", "F", "F", "F", "Y", "Y", "Y", "Y", "F", "F", "F", "F", "Y", "Y", "F", "F", "F", "F", "F", "F", "F", "F", "Ti", "Ti", "Ti", "Ti", "Ti", "Ti", "Ti", "Ti", "Ti", "Ti", "Ti", "Ti", "Ti", "Ti", "Ti", "Ti", "Ti", "Ti", "Ti", "Ti", "Ti", "Ti", "Ti", "Ti", "Ti", "Ti", "Ti", "Ti", "Ti", "Ti", "Ti", "Ti", "Ti", "Ti", "Ti", "Ti", "Ti", "Ti", "Ti", "Ti", "Ti", "Ti", "Ti", "Ti", "Ti", "Ti", "Ti", "Ti", "Ti", "Ti", "Ti", "Ti", "Ti", "Ti", "Ti", "Ti", "Ti", "Ti", "Ti", "Ti"], "positions_angstrom": [[-0.987, 6.795, 5.5], [-8.694, 6.795, 5.5], [-4.202, 9.052, 5.818], [-11.909, 9.052, 5.818], [-0.97, 3.662, 6.091], [-6.226, 11.386, 6.091], [-3.184, 5.338, 6.112], [-8.44, 13.062, 6.112], [-2.946, 7.451, 6.529], [-10.653, 7.451, 6.529], [-5.092, 3.462, 6.693], [-10.348, 11.185, 6.693], [-1.115, 8.984, 6.56], [-8.822, 8.984, 6.56], [0.453, 7.324, 7.004], [-7.254, 7.324, 7.004], [-2.931, 3.373, 7.166], [-8.186, 11.096, 7.166], [-1.232, 1.601, 7.388], [-6.487, 9.324, 7.388], [-5.026, 6.955, 7.369], [-10.282, 14.678, 7.369], [0.62, 2.959, 7.475], [-4.636, 10.682, 7.475], [0.86, 5.274, 7.773], [-6.847, 5.274, 7.773], [-1.487, 6.739, 8.098], [-9.194, 6.739, 8.098], [-3.244, 8.944, 8.188], [-10.951, 8.944, 8.188], [-1.248, 3.982, 8.595], [-6.503, 11.705, 8.595], [-3.598, 4.926, 8.676], [-8.853, 12.649, 8.676], [0.817, 7.484, 9.17], [-6.89, 7.484, 9.17], [-3.288, 2.166, 9.217], [-8.543, 9.89, 9.217], [-5.745, 3.548, 9.325], [-11.0, 11.272, 9.325], [-5.464, 5.787, 9.659], [-10.72, 13.51, 9.659], [0.08, 1.859, 9.786], [-5.176, 9.582, 9.786], [-3.614, 7.111, 9.885], [-11.321, 7.111, 9.885], [-1.919, 5.578, 10.058], [-7.174, 13.301, 10.058], [-2.991, 9.283, 10.383], [-10.669, 9.3, 10.344], [-1.276, 7.723, 10.645], [-8.993, 7.743, 10.641], [0.268, 5.238, 10.734], [-7.384, 5.202, 10.761], [-1.876, 1.362, 10.754], [-7.122, 9.087, 10.781], [-1.693, 3.612, 11.204], [-6.9, 11.302, 11.163], [-3.971, 5.024, 11.303], [-9.289, 12.681, 11.291], [1.924, 7.297, 11.359], [-5.754, 7.295, 11.36], [-1.263, 9.933, 11.875], [-9.001, 9.9, 11.926], [-3.525, 10.878, 12.185], [-11.264, 10.96, 11.875], [-1.565, 5.859, 12.48], [-9.311, 5.851, 12.274], [-3.376, 8.05, 12.304], [-11.168, 8.276, 12.348], [-0.528, 1.916, 12.639], [-5.735, 9.618, 12.637], [-0.138, 4.129, 12.761], [-5.488, 11.871, 12.875], [0.141, 7.926, 13.069], [-7.547, 7.904, 12.998], [1.579, 5.486, 13.321], [-6.004, 5.402, 13.315], [-4.132, 3.994, 13.306], [-9.579, 11.628, 13.32], [2.316, 7.605, 13.554], [-5.398, 7.609, 13.592], [-3.655, 6.097, 14.122], [-8.95, 13.809, 13.727], [-1.901, 3.855, 14.126], [-7.471, 11.401, 13.849], [-1.842, 7.634, 13.933], [-9.565, 7.524, 13.762], [-1.432, 9.831, 14.424], [-9.279, 9.616, 14.572], [-5.048, 11.121, 15.02], [-11.72, 10.967, 14.357], [-0.618, 5.917, 15.184], [-8.448, 5.73, 14.59], [-3.744, 8.795, 14.535], [-11.461, 8.447, 14.843], [-11.957, 19.626, 16.305], [-11.784, 16.532, 16.785], [-9.16, 21.305, 16.577], [-14.542, 21.148, 16.436], [-14.407, 18.067, 16.449], [-11.822, 22.625, 16.941], [-16.88, 22.922, 16.888], [-16.824, 19.519, 16.592], [-14.329, 24.0, 16.536], [-19.491, 24.412, 16.581], [-19.406, 21.521, 16.533], [-16.913, 25.801, 16.476], [-22.314, 25.876, 16.34], [-22.049, 22.8, 16.636], [-19.523, 27.623, 16.761], [-12.638, 21.028, 18.751], [-12.55, 18.129, 18.73], [-9.956, 22.686, 18.885], [-14.996, 22.675, 18.858], [-15.126, 19.641, 18.782], [-12.64, 24.411, 18.854], [-17.828, 24.467, 18.838], [-17.685, 21.099, 18.785], [-15.253, 25.692, 18.692], [-20.476, 25.938, 18.678], [-20.241, 22.75, 18.829], [-17.704, 27.399, 18.704], [-10.072, 19.693, 18.588], [-22.817, 24.36, 18.758], [-20.412, 29.005, 18.837], [-11.77, 19.71, 21.121], [-11.723, 16.621, 21.121], [-9.225, 21.255, 21.121], [-14.363, 21.255, 21.121], [-14.316, 18.166, 21.121], [-11.817, 22.8, 21.121], [-16.955, 22.8, 21.121], [-16.908, 19.71, 21.121], [-14.41, 24.344, 21.121], [-19.548, 24.344, 21.121], [-19.501, 21.255, 21.121], [-17.002, 25.889, 21.121], [-22.14, 25.889, 21.121], [-22.093, 22.8, 21.121], [-19.595, 27.434, 21.121], [-12.65, 21.255, 23.434], [-12.603, 18.166, 23.434], [-10.104, 22.8, 23.434], [-15.243, 22.8, 23.434], [-15.196, 19.71, 23.434], [-12.697, 24.344, 23.434], [-17.835, 24.344, 23.434], [-17.788, 21.255, 23.434], [-15.29, 25.889, 23.434], [-20.428, 25.889, 23.434], [-20.381, 22.8, 23.434], [-17.882, 27.434, 23.434], [-10.058, 19.71, 23.434], [-22.973, 24.344, 23.434], [-20.475, 28.978, 23.434]]}, "structure_relaxed_by_DFT": {"cell_angstrom": [[2.452, 7.723, 0.0], [-12.963, 7.723, 0.0], [0.0, 0.0, 28.934]], "elements": ["F", "F", "F", "F", "F", "F", "F", "F", "Y", "Y", "F", "F", "F", "F", "Y", "Y", "Y", "Y", "F", "F", "F", "F", "Y", "Y", "F", "F", "F", "F", "F", "F", "F", "F", "F", "F", "F", "F", "F", "F", "F", "F", "Y", "Y", "F", "F", "F", "F", "Y", "Y", "Y", "Y", "F", "F", "F", "F", "Y", "Y", "F", "F", "F", "F", "F", "F", "F", "F", "F", "F", "F", "F", "F", "F", "F", "F", "Y", "Y", "F", "F", "F", "F", "Y", "Y", "Y", "Y", "F", "F", "F", "F", "Y", "Y", "F", "F", "F", "F", "F", "F", "F", "F", "Ti", "Ti", "Ti", "Ti", "Ti", "Ti", "Ti", "Ti", "Ti", "Ti", "Ti", "Ti", "Ti", "Ti", "Ti", "Ti", "Ti", "Ti", "Ti", "Ti", "Ti", "Ti", "Ti", "Ti", "Ti", "Ti", "Ti", "Ti", "Ti", "Ti", "Ti", "Ti", "Ti", "Ti", "Ti", "Ti", "Ti", "Ti", "Ti", "Ti", "Ti", "Ti", "Ti", "Ti", "Ti", "Ti", "Ti", "Ti", "Ti", "Ti", "Ti", "Ti", "Ti", "Ti", "Ti", "Ti", "Ti", "Ti", "Ti", "Ti"], "positions_angstrom": [[-0.987, 6.795, 5.5], [-8.694, 6.795, 5.5], [-4.202, 9.052, 5.818], [-11.909, 9.052, 5.818], [-0.97, 3.662, 6.091], [-6.226, 11.386, 6.091], [-3.184, 5.338, 6.112], [-8.44, 13.062, 6.112], [-2.946, 7.451, 6.529], [-10.653, 7.451, 6.529], [-5.092, 3.462, 6.693], [-10.348, 11.185, 6.693], [-1.115, 8.984, 6.56], [-8.822, 8.984, 6.56], [0.453, 7.324, 7.004], [-7.254, 7.324, 7.004], [-2.931, 3.373, 7.166], [-8.186, 11.096, 7.166], [-1.232, 1.601, 7.388], [-6.487, 9.324, 7.388], [-5.026, 6.955, 7.369], [-10.282, 14.678, 7.369], [0.62, 2.959, 7.475], [-4.636, 10.682, 7.475], [0.86, 5.274, 7.773], [-6.847, 5.274, 7.773], [-1.487, 6.739, 8.098], [-9.194, 6.739, 8.098], [-3.244, 8.944, 8.188], [-10.951, 8.944, 8.188], [-1.248, 3.982, 8.595], [-6.503, 11.705, 8.595], [-3.598, 4.926, 8.676], [-8.853, 12.649, 8.676], [0.817, 7.484, 9.17], [-6.89, 7.484, 9.17], [-3.288, 2.166, 9.217], [-8.543, 9.89, 9.217], [-5.745, 3.548, 9.325], [-11.0, 11.272, 9.325], [-5.464, 5.787, 9.659], [-10.72, 13.51, 9.659], [0.08, 1.859, 9.786], [-5.176, 9.582, 9.786], [-3.614, 7.111, 9.885], [-11.321, 7.111, 9.885], [-1.919, 5.578, 10.058], [-7.174, 13.301, 10.058], [-2.994, 9.286, 10.416], [-10.67, 9.312, 10.368], [-1.286, 7.729, 10.584], [-9.005, 7.751, 10.598], [0.271, 5.256, 10.678], [-7.397, 5.222, 10.689], [-1.884, 1.344, 10.8], [-7.124, 9.064, 10.835], [-1.663, 3.61, 11.153], [-6.883, 11.295, 11.127], [-3.984, 5.006, 11.253], [-9.284, 12.65, 11.221], [1.967, 7.312, 11.325], [-5.73, 7.296, 11.345], [-1.272, 9.968, 11.816], [-9.01, 9.926, 11.892], [-3.566, 10.875, 12.128], [-11.288, 10.981, 11.859], [-1.58, 5.867, 12.38], [-9.302, 5.855, 12.221], [-3.366, 8.109, 12.282], [-11.169, 8.355, 12.334], [-0.523, 1.935, 12.604], [-5.762, 9.617, 12.65], [-0.161, 4.161, 12.768], [-5.51, 11.876, 12.873], [0.115, 7.955, 12.903], [-7.575, 7.91, 12.884], [1.561, 5.523, 13.18], [-6.056, 5.4, 13.231], [-4.173, 3.997, 13.294], [-9.616, 11.669, 13.315], [2.277, 7.638, 13.565], [-5.436, 7.597, 13.646], [-3.676, 6.105, 13.994], [-8.981, 13.877, 13.55], [-1.974, 3.811, 14.01], [-7.515, 11.435, 13.79], [-1.834, 7.599, 13.916], [-9.578, 7.535, 13.733], [-1.503, 9.824, 14.382], [-9.31, 9.645, 14.556], [-5.058, 11.117, 14.976], [-11.747, 11.054, 14.359], [-0.553, 5.695, 14.999], [-8.451, 5.725, 14.516], [-3.739, 8.763, 14.546], [-11.494, 8.496, 14.85], [-11.935, 19.554, 16.232], [-11.812, 16.442, 16.737], [-9.131, 21.227, 16.53], [-14.53, 21.103, 16.404], [-14.396, 18.131, 16.411], [-11.78, 22.54, 16.853], [-16.859, 22.863, 16.816], [-16.858, 19.593, 16.561], [-14.322, 23.925, 16.526], [-19.454, 24.349, 16.55], [-19.426, 21.514, 16.482], [-16.88, 25.754, 16.453], [-22.39, 25.745, 16.31], [-22.056, 22.755, 16.597], [-19.477, 27.655, 16.707], [-12.613, 20.983, 18.676], [-12.559, 18.137, 18.661], [-9.978, 22.622, 18.811], [-14.98, 22.617, 18.796], [-15.124, 19.622, 18.73], [-12.578, 24.386, 18.742], [-17.795, 24.43, 18.77], [-17.705, 21.11, 18.727], [-15.232, 25.668, 18.621], [-20.479, 25.923, 18.572], [-20.256, 22.706, 18.762], [-17.662, 27.345, 18.637], [-10.066, 19.604, 18.536], [-22.804, 24.34, 18.708], [-20.426, 28.994, 18.793], [-11.789, 19.691, 21.025], [-11.742, 16.602, 21.025], [-9.244, 21.235, 21.025], [-14.382, 21.235, 21.025], [-14.335, 18.146, 21.025], [-11.836, 22.78, 21.025], [-16.974, 22.78, 21.025], [-16.927, 19.691, 21.025], [-14.429, 24.325, 21.025], [-19.567, 24.325, 21.025], [-19.52, 21.235, 21.025], [-17.021, 25.869, 21.025], [-22.159, 25.869, 21.025], [-22.112, 22.78, 21.025], [-19.614, 27.414, 21.025], [-12.669, 21.235, 23.338], [-12.622, 18.146, 23.338], [-10.123, 22.78, 23.338], [-15.262, 22.78, 23.338], [-15.214, 19.691, 23.338], [-12.716, 24.325, 23.338], [-17.854, 24.325, 23.338], [-17.807, 21.235, 23.338], [-15.308, 25.869, 23.338], [-20.446, 25.869, 23.338], [-20.4, 22.78, 23.338], [-17.901, 27.414, 23.338], [-10.076, 19.691, 23.338], [-22.992, 24.325, 23.338], [-20.494, 28.959, 23.338]]}, "run_times": ["search of a film's placings with PET-MAD (156 atoms): 242 s on 16 vCPUs (AMD EPYC).", "r²SCAN+rVV10 relaxation of a slab, 5 runs (60 to 156 atoms): 51 to 913 s each on 16 vCPUs (AMD EPYC).", "r²SCAN+rVV10 levels of a slab (156 atoms): 111 s on 16 vCPUs (AMD EPYC)."]}